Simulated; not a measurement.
{"material": "WB₂ on In₂AsP(001)", "family": "metallic compounds on III–V and II–VI semiconductors", "design": {"semiconductor": "In2AsP", "face": "(001)", "contact": "WB2"}, "name": "WB₂ on In₂AsP(001)", "semiconductor": "In2AsP", "semiconductor_face": "(001)", "contact": "WB2", "contact_structure": "relaxed from COD 1510852", "contact_space_group": "P6_3/mmc", "spin": "none, so any magnetic order is left out", "terminating_element": null, "segregated_element": null, "method": "Periodic cells of alternating semiconductor and contact, each with two interfaces and its own orientation of the contact, which takes the strain. The learned potential PET-MAD chose each cell's endings and arrangement. Our DFT code then relaxed all but the semiconductor's middle in r²SCAN (PAW, 480 eV). A barrier joins r²SCAN's Fermi level to the bulk's HSE06 band edges through the electrostatic potential in that middle, with spin–orbit coupling in the valence edge. It and the interface energy are means of the cell's two interfaces. The interface energy is against the bulk semiconductor and the strained contact, whose strain energy is the learned potential's, at the chemical potentials given, and against the pure element for any added atoms. A relaxation has settled once its forces are under 0.12 eV/Å and the next step promises under 0.03 eV, or once they are under 0.35 eV/Å and two steps have gained under 0.03 eV.", "check_against_measurements": {"summary": "This method failed its comparison with measurements on such contacts. Against 47 published barriers of cleanly laid contacts on III–V crystals, nearly all pure metals and two on an antimony-covered face, it was 0.30 eV off (root mean square), and 0.19 eV too low on average. The difference between two contacts on one crystal was 0.22 eV off, which is worse than the 0.17 eV of predicting none, though the difference between two semiconductors under one metal did beat that. These compounds, the ordered alloys and interface energies are unchecked. So these values are this method's, and aren't known to be a real contact's.", "properties": {}}, "notes": ["arsenic's chemical potential is against its layers as r²SCAN relaxed them, which lie much further apart than in grey arsenic", "every interface is clean and at 0 K; the search lets the outer 3 to 4 Å of each crystal mix, which for a reactive metal can take up most or all of the contact, as that may be only 11 Å thick", "the search is short and can miss the lowest arrangement, and the barriers have no image lowering or band bending", "the k-mesh is shifted to leave out the zone's centre, so states at a band's very edge aren't sampled; a negative barrier means that the Fermi level lies in the band, and its size is rough", "VASP supplied the band edges' small steps from the k-mesh to the true extrema, and the spin–orbit shift", "In₂AsP is an ordered crystal, which stands for the alloy with equal parts"], "caution": "Some of these results are doubtful; see the notes after them.", "electron_barrier_eV": -0.25, "hole_barrier_eV": 1.0, "hse06_band_gap_eV": 0.75, "interface_energy_J_per_m2": 1.58, "values_are": "means over the cells", "cells_without_a_result": 0, "barrier_standard_error_eV": 0.16, "barrier_standard_error_is": "from the difference between a cell's two interfaces", "chemical_potentials_against_the_elements_eV": {"In": -0.25, "As": -0.5, "P": -0.5, "W": -0.5, "B": -0.25}, "cells": [{"contact_face": "(0001)", "contact_strains_percent": [-0.2, -4.0], "area_angstrom2": 90.2, "formula": "As25B168In50P20W72", "electron_barrier_eV": -0.21, "hole_barrier_eV": 0.96, "interface_energy_J_per_m2": 1.49, "k_mesh": [4, 2, 1], "largest_force_eV_per_angstrom": 0.054, "relaxation_settled": true, "thickest_mixed_layer_angstrom": 0.0, "contact_atoms": 240, "contact_atoms_over_3.6_angstrom_from_the_semiconductors": 192, "structure_from_the_learned_potential": {"lattice_angstrom": [[4.247, 4.248, 0.0], [-12.742, 8.496, 0.0], [4.699, -2.781, 52.685]], "species": ["B", "B", "B", "B", "B", "B", "B", "B", "B", "B", "B", "B", "W", "W", "W", "W", "W", "W", "W", "W", "W", "W", "W", "W", "B", "B", "B", "B", "B", "B", "B", "B", "B", "B", "B", "B", "B", "B", "B", "B", "B", "B", "B", "B", "B", "B", "B", "B", "In", "In", "In", "In", "In", "As", "As", "As", "As", "As", "In", "In", "In", "In", "In", "P", "P", "P", "P", "P", "In", "In", "In", "In", "In", "As", "As", "As", "As", "As", "In", "In", "In", "In", "In", "P", "P", "P", "P", "P", "In", "In", "In", "In", "In", "As", "As", "As", "As", "As", "In", "In", "In", "In", "In", "P", "P", "P", "P", "P", "In", "In", "In", "In", "In", "As", "As", "As", "As", "As", "In", "In", "In", "In", "In", "P", "P", "P", "P", "P", "In", "In", "In", "In", "In", "As", "As", "As", "As", "As", "In", "In", "In", "In", "In", "B", "B", "B", "B", "B", "B", "B", "B", "B", "B", "B", "B", "B", "B", "B", "B", "B", "B", "B", "B", "B", "B", "B", "B", "W", "W", "W", "W", "W", "W", "W", "W", "W", "W", "W", "W", "B", "B", "B", "B", "B", "B", "B", "B", "B", "B", "B", "B", "B", "B", "B", "B", "B", "B", "B", "B", "B", "B", "B", "B", "W", "W", "W", "W", "W", "W", "W", "W", "W", "W", "W", "W", "B", "B", "B", "B", "B", "B", "B", "B", "B", "B", "B", "B", "B", "B", "B", "B", "B", "B", "B", "B", "B", "B", "B", "B", "W", "W", "W", "W", "W", "W", "W", "W", "W", "W", "W", "W", "B", "B", "B", "B", "B", "B", "B", "B", "B", "B", "B", "B", "B", "B", "B", "B", "B", "B", "B", "B", "B", "B", "B", "B", "W", "W", "W", "W", "W", "W", "W", "W", "W", "W", "W", "W", "B", "B", "B", "B", "B", "B", "B", "B", "B", "B", "B", "B", "B", "B", "B", "B", "B", "B", "B", "B", "B", "B", "B", "B", "W", "W", "W", "W", "W", "W", "W", "W", "W", "W", "W", "W", "B", "B", "B", "B", "B", "B", "B", "B", "B", "B", "B", "B"], "cartesian_positions_angstrom": [[-6.507, 10.593, -18.966], [-5.803, 7.761, -18.965], [-2.962, 7.05, -18.964], [-2.264, 4.22, -18.962], [-1.553, 1.391, -18.961], [-9.339, 11.302, -18.96], [-0.136, 6.347, -18.959], [0.574, 3.513, -18.959], [-7.918, 5.64, -18.961], [-8.631, 8.468, -18.958], [-11.46, 9.176, -18.955], [-5.09, 4.929, -18.957], [-4.164, 8.249, -17.394], [-6.281, 6.129, -17.385], [-2.754, 2.588, -17.381], [-0.627, 4.71, -17.383], [2.21, 4.006, -17.378], [-6.997, 8.96, -17.378], [-9.121, 6.827, -17.376], [0.081, 1.878, -17.374], [-7.708, 11.791, -17.374], [-9.817, 9.668, -17.375], [-3.456, 5.425, -17.372], [-1.328, 7.54, -17.37], [-2.276, 4.254, -15.753], [-10.305, 8.006, -15.74], [-2.496, 8.72, -15.742], [-1.579, 1.429, -15.739], [-5.828, 7.796, -15.739], [-8.66, 8.478, -15.732], [1.75, 2.339, -15.725], [-6.526, 10.623, -15.725], [0.553, 3.518, -15.727], [-11.477, 9.205, -15.726], [-7.456, 7.297, -15.723], [-9.366, 11.333, -15.717], [1.04, 5.181, -15.718], [3.865, 4.494, -15.709], [-5.341, 9.438, -15.712], [-5.109, 4.973, -15.71], [-1.097, 3.064, -15.701], [-3.916, 3.756, -15.707], [-2.985, 7.086, -15.705], [-1.804, 5.883, -15.698], [-7.942, 5.657, -15.704], [-0.17, 6.352, -15.674], [-8.163, 10.145, -15.657], [-4.625, 6.617, -15.661], [-4.222, 8.348, -13.772], [-0.015, 4.438, -13.623], [-8.539, 12.463, -13.489], [-4.332, 4.191, -13.471], [-8.419, 8.921, -13.463], [-2.12, 4.301, -12.048], [-6.266, 8.497, -12.041], [-10.608, 8.493, -12.028], [-2.225, 8.471, -12.006], [2.064, 4.244, -11.984], [-2.1, 2.148, -10.468], [-6.388, 6.384, -10.466], [-6.309, 10.608, -10.448], [2.067, 2.116, -10.425], [-2.129, 6.379, -10.412], [-8.487, 10.617, -9.056], [0.016, 6.386, -9.018], [-4.266, 6.368, -9.01], [-8.472, 6.383, -8.984], [-0.025, 2.126, -8.976], [-8.492, 8.524, -7.544], [-4.251, 4.252, -7.537], [-4.249, 8.493, -7.539], [-0.005, -0.025, -7.548], [0.0, 4.267, -7.539], [-10.618, 8.496, -6.001], [-6.371, 4.248, -6.001], [-6.371, 8.496, -6.001], [2.124, 4.248, -6.001], [-2.124, 4.248, -6.001], [-6.371, 10.62, -4.453], [-2.124, 6.372, -4.453], [-6.371, 6.372, -4.453], [2.124, 2.124, -4.453], [-2.124, 2.124, -4.453], [-8.495, 6.372, -3.0], [0.0, 6.372, -3.0], [-4.247, 6.372, -3.0], [-8.495, 10.62, -3.0], [0.0, 2.124, -3.0], [-8.495, 8.496, -1.547], [-4.247, 4.248, -1.547], [-4.247, 8.496, -1.547], [0.0, 0.0, -1.547], [0.0, 4.248, -1.547], [-10.618, 8.496, 0.0], [-6.371, 4.248, 0.0], [-6.371, 8.496, 0.0], [2.124, 4.248, 0.0], [-2.124, 4.248, 0.0], [-6.371, 10.62, 1.548], [-2.124, 6.372, 1.548], [-6.371, 6.372, 1.548], [2.124, 2.124, 1.548], [-2.124, 2.124, 1.548], [-8.495, 6.372, 3.001], [0.0, 6.372, 3.001], [-4.247, 6.372, 3.001], [-8.495, 10.62, 3.001], [0.0, 2.124, 3.001], [-8.495, 8.496, 4.454], [-4.247, 4.248, 4.454], [-4.247, 8.496, 4.454], [0.0, 0.0, 4.454], [0.0, 4.248, 4.454], [-10.618, 8.496, 6.001], [-6.371, 4.248, 6.001], [-6.371, 8.496, 6.001], [2.124, 4.248, 6.001], [-2.124, 4.248, 6.001], [-6.386, 10.616, 7.535], [-2.115, 6.374, 7.54], [-6.396, 6.372, 7.537], [2.126, 2.126, 7.536], [-2.163, 2.119, 7.548], [-0.011, 2.084, 8.979], [-4.256, 6.378, 8.977], [-8.52, 6.341, 9.008], [-8.498, 10.624, 9.017], [-0.021, 6.37, 9.05], [-8.514, 8.481, 10.409], [-0.028, 4.181, 10.414], [-4.289, 4.298, 10.446], [-4.256, 8.461, 10.457], [-12.728, 8.503, 10.472], [2.101, 4.169, 11.973], [-6.418, 8.362, 11.989], [-2.15, 4.228, 12.014], [-6.402, 4.328, 12.044], [-10.58, 8.467, 12.063], [-1.779, 6.414, 13.459], [-6.415, 10.494, 13.466], [-2.459, 2.056, 13.476], [-10.496, 10.587, 13.609], [-6.619, 6.376, 13.759], [-8.381, 5.935, 15.641], [-0.605, 6.646, 15.65], [-8.648, 10.389, 15.663], [-7.914, 7.577, 15.682], [-7.0, 10.891, 15.685], [-5.093, 6.864, 15.689], [-9.118, 8.756, 15.689], [0.808, 0.966, 15.69], [-5.778, 9.696, 15.698], [-5.561, 5.218, 15.7], [-2.01, 1.68, 15.699], [1.261, 2.616, 15.704], [0.58, 5.439, 15.699], [-3.453, 7.351, 15.706], [2.926, 3.107, 15.703], [0.083, 3.815, 15.71], [-1.547, 3.329, 15.71], [-4.375, 4.035, 15.711], [-2.274, 6.147, 15.714], [-2.955, 8.979, 15.718], [-2.747, 4.502, 15.727], [-6.28, 8.062, 15.73], [3.422, 4.732, 15.729], [-10.746, 8.279, 15.736], [-7.457, 9.235, 17.356], [-9.572, 7.107, 17.357], [-3.208, 2.854, 17.36], [-1.79, 7.815, 17.362], [-1.082, 4.992, 17.36], [-0.376, 2.15, 17.36], [-3.922, 5.69, 17.363], [1.75, 4.275, 17.364], [-10.288, 9.937, 17.367], [-4.618, 8.53, 17.369], [-8.16, 12.055, 17.368], [-6.749, 6.399, 17.378], [-5.822, 9.718, 18.938], [-1.576, 3.348, 18.937], [-2.282, 6.178, 18.939], [-5.111, 6.891, 18.941], [-8.651, 10.424, 18.941], [1.257, 2.639, 18.941], [0.551, 5.468, 18.941], [3.383, 4.76, 18.942], [-10.778, 8.298, 18.943], [-7.948, 7.598, 18.945], [-2.99, 9.007, 18.946], [-4.406, 4.054, 18.946], [-3.92, 5.69, 19.59], [-1.088, 4.982, 19.587], [-1.796, 7.813, 19.591], [-3.213, 2.858, 19.588], [-0.382, 2.151, 19.587], [-10.292, 9.937, 19.59], [-7.458, 9.231, 19.588], [1.744, 4.273, 19.589], [-8.168, 12.06, 19.59], [-9.584, 7.106, 19.588], [-6.752, 6.4, 19.594], [-4.627, 8.523, 19.591], [-5.112, 6.886, 21.167], [-2.281, 6.176, 21.163], [-2.989, 9.008, 21.167], [-4.405, 4.053, 21.164], [-1.574, 3.345, 21.162], [1.257, 2.637, 21.164], [-8.652, 10.424, 21.165], [0.55, 5.468, 21.163], [3.382, 4.761, 21.163], [-10.777, 8.3, 21.165], [-7.946, 7.594, 21.166], [-5.821, 9.717, 21.164], [-3.939, 5.712, 22.798], [-1.108, 5.004, 22.797], [-1.815, 7.836, 22.799], [-3.231, 2.88, 22.797], [-0.4, 2.172, 22.797], [-10.311, 9.96, 22.798], [-7.479, 9.252, 22.798], [1.724, 4.296, 22.798], [-8.187, 12.084, 22.798], [-9.603, 7.128, 22.798], [-6.771, 6.42, 22.799], [-4.647, 8.544, 22.799], [-5.583, 5.232, 22.798], [-2.751, 4.523, 22.797], [-3.459, 7.356, 22.798], [-0.628, 6.648, 22.797], [-2.044, 1.692, 22.796], [0.788, 0.984, 22.797], [-9.123, 8.772, 22.798], [0.08, 3.816, 22.797], [2.911, 3.108, 22.797], [-6.999, 10.896, 22.797], [-8.415, 5.94, 22.798], [-6.291, 8.064, 22.798], [-5.116, 6.885, 24.435], [-2.285, 6.177, 24.434], [-2.993, 9.009, 24.435], [-4.408, 4.053, 24.435], [-1.577, 3.345, 24.434], [1.254, 2.637, 24.434], [-8.656, 10.425, 24.434], [0.547, 5.469, 24.434], [3.378, 4.761, 24.434], [-10.78, 8.301, 24.435], [-7.948, 7.593, 24.435], [-5.824, 9.717, 24.434], [-3.926, 5.691, 26.008], [-1.094, 4.983, 26.008], [-1.802, 7.815, 26.008], [-3.218, 2.859, 26.008], [-0.386, 2.151, 26.008], [-10.297, 9.939, 26.008], [-7.466, 9.231, 26.008], [1.737, 4.275, 26.008], [-8.173, 12.063, 26.008], [-9.589, 7.107, 26.008], [-6.758, 6.399, 26.009], [-4.634, 8.523, 26.008], [-5.118, 6.883, 26.658], [-2.287, 6.175, 26.658], [-2.995, 9.007, 26.658], [-4.41, 4.051, 26.658], [-1.579, 3.343, 26.658], [1.253, 2.635, 26.658], [-8.658, 10.423, 26.658], [0.545, 5.467, 26.658], [3.376, 4.759, 26.658], [-10.782, 8.299, 26.658], [-7.95, 7.591, 26.658], [-5.826, 9.715, 26.658], [-3.927, 5.692, 28.232], [-1.096, 4.984, 28.232], [-1.804, 7.816, 28.232], [-3.219, 2.86, 28.232], [-0.388, 2.151, 28.232], [-10.298, 9.939, 28.232], [-7.467, 9.231, 28.232], [1.736, 4.275, 28.232], [-8.174, 12.063, 28.232], [-9.59, 7.107, 28.232], [-6.759, 6.4, 28.233], [-4.635, 8.524, 28.232], [-5.581, 5.222, 29.871], [-2.749, 4.514, 29.87], [-3.457, 7.346, 29.871], [-0.625, 6.638, 29.87], [-2.041, 1.682, 29.871], [0.791, 0.974, 29.871], [-9.12, 8.762, 29.871], [0.083, 3.806, 29.871], [2.915, 3.098, 29.871], [-6.996, 10.886, 29.872], [-8.412, 5.93, 29.872], [-6.288, 8.054, 29.872], [-5.101, 6.867, 29.87], [-2.269, 6.159, 29.869], [-2.977, 8.991, 29.87], [-4.393, 4.035, 29.869], [-1.561, 3.326, 29.869], [1.271, 2.618, 29.869], [-8.64, 10.406, 29.87], [0.563, 5.45, 29.869], [3.394, 4.742, 29.87], [-10.763, 8.282, 29.87], [-7.932, 7.574, 29.87], [-5.808, 9.698, 29.87], [-3.93, 5.692, 31.505], [-1.099, 4.984, 31.501], [-1.806, 7.816, 31.504], [-3.222, 2.861, 31.501], [-0.39, 2.152, 31.504], [-10.302, 9.94, 31.504], [-7.469, 9.231, 31.504], [1.734, 4.275, 31.502], [-8.177, 12.064, 31.504], [-9.593, 7.108, 31.505], [-6.762, 6.4, 31.506], [-4.638, 8.524, 31.505], [-5.124, 6.884, 33.081], [-2.294, 6.176, 33.076], [-3.0, 9.007, 33.079], [-4.416, 4.051, 33.078], [-1.584, 3.344, 33.077], [1.246, 2.634, 33.079], [-8.664, 10.423, 33.078], [0.541, 5.467, 33.074], [3.372, 4.761, 33.08], [-10.788, 8.299, 33.079], [-7.955, 7.59, 33.081], [-5.832, 9.717, 33.079]]}, "structure_relaxed_in_r2scan": {"lattice_angstrom": [[4.247, 4.248, 0.0], [-12.742, 8.496, 0.0], [4.688, -2.764, 52.726]], "species": ["B", "B", "B", "B", "B", "B", "B", "B", "B", "B", "B", "B", "W", "W", "W", "W", "W", "W", "W", "W", "W", "W", "W", "W", "B", "B", "B", "B", "B", "B", "B", "B", "B", "B", "B", "B", "B", "B", "B", "B", "B", "B", "B", "B", "B", "B", "B", "B", "In", "In", "In", "In", "In", "As", "As", "As", "As", "As", "In", "In", "In", "In", "In", "P", "P", "P", "P", "P", "In", "In", "In", "In", "In", "As", "As", "As", "As", "As", "In", "In", "In", "In", "In", "P", "P", "P", "P", "P", "In", "In", "In", "In", "In", "As", "As", "As", "As", "As", "In", "In", "In", "In", "In", "P", "P", "P", "P", "P", "In", "In", "In", "In", "In", "As", "As", "As", "As", "As", "In", "In", "In", "In", "In", "P", "P", "P", "P", "P", "In", "In", "In", "In", "In", "As", "As", "As", "As", "As", "In", "In", "In", "In", "In", "B", "B", "B", "B", "B", "B", "B", "B", "B", "B", "B", "B", "B", "B", "B", "B", "B", "B", "B", "B", "B", "B", "B", "B", "W", "W", "W", "W", "W", "W", "W", "W", "W", "W", "W", "W", "B", "B", "B", "B", "B", "B", "B", "B", "B", "B", "B", "B", "B", "B", "B", "B", "B", "B", "B", "B", "B", "B", "B", "B", "W", "W", "W", "W", "W", "W", "W", "W", "W", "W", "W", "W", "B", "B", "B", "B", "B", "B", "B", "B", "B", "B", "B", "B", "B", "B", "B", "B", "B", "B", "B", "B", "B", "B", "B", "B", "W", "W", "W", "W", "W", "W", "W", "W", "W", "W", "W", "W", "B", "B", "B", "B", "B", "B", "B", "B", "B", "B", "B", "B", "B", "B", "B", "B", "B", "B", "B", "B", "B", "B", "B", "B", "W", "W", "W", "W", "W", "W", "W", "W", "W", "W", "W", "W", "B", "B", "B", "B", "B", "B", "B", "B", "B", "B", "B", "B", "B", "B", "B", "B", "B", "B", "B", "B", "B", "B", "B", "B", "W", "W", "W", "W", "W", "W", "W", "W", "W", "W", "W", "W", "B", "B", "B", "B", "B", "B", "B", "B", "B", "B", "B", "B"], "cartesian_positions_angstrom": [[-6.487, 10.582, -18.968], [-5.779, 7.747, -18.969], [-2.947, 7.041, -18.968], [-2.242, 4.208, -18.964], [-1.533, 1.378, -18.964], [-9.322, 11.289, -18.967], [-0.116, 6.333, -18.962], [0.589, 3.5, -18.965], [-7.899, 5.625, -18.963], [-8.612, 8.457, -18.964], [-11.444, 9.164, -18.964], [-5.071, 4.919, -18.96], [-4.144, 8.231, -17.402], [-6.258, 6.109, -17.379], [-2.726, 2.567, -17.38], [-0.601, 4.692, -17.392], [2.235, 3.991, -17.374], [-6.972, 8.941, -17.384], [-9.097, 6.816, -17.375], [0.098, 1.853, -17.369], [-7.689, 11.778, -17.393], [-9.8, 9.642, -17.384], [-3.432, 5.409, -17.378], [-1.307, 7.517, -17.372], [-2.251, 4.234, -15.787], [-10.282, 7.991, -15.761], [-2.492, 8.701, -15.795], [-1.552, 1.401, -15.762], [-5.798, 7.772, -15.777], [-8.629, 8.468, -15.731], [1.766, 2.313, -15.784], [-6.511, 10.61, -15.794], [0.577, 3.503, -15.761], [-11.459, 9.175, -15.747], [-7.44, 7.287, -15.764], [-9.345, 11.313, -15.798], [1.056, 5.166, -15.761], [3.884, 4.46, -15.712], [-5.33, 9.422, -15.755], [-5.09, 4.947, -15.76], [-1.077, 3.036, -15.741], [-3.894, 3.739, -15.775], [-2.967, 7.066, -15.739], [-1.78, 5.864, -15.751], [-7.926, 5.646, -15.74], [-0.142, 6.341, -15.711], [-8.144, 10.12, -15.792], [-4.604, 6.592, -15.713], [-4.267, 8.467, -13.713], [0.02, 4.279, -13.595], [-8.537, 12.077, -13.403], [-4.314, 4.231, -13.528], [-8.503, 9.173, -13.391], [-2.136, 4.296, -12.052], [-6.331, 8.5, -12.031], [-10.641, 8.523, -11.987], [-2.186, 8.477, -12.017], [2.083, 4.274, -11.969], [-2.122, 2.157, -10.453], [-6.384, 6.394, -10.467], [-6.315, 10.632, -10.465], [2.067, 2.132, -10.428], [-2.133, 6.381, -10.421], [-8.488, 10.628, -9.028], [-0.002, 6.39, -9.002], [-4.262, 6.373, -9.004], [-8.473, 6.379, -8.981], [-0.034, 2.137, -8.967], [-8.494, 8.524, -7.556], [-4.25, 4.258, -7.541], [-4.247, 8.501, -7.544], [-0.001, -0.016, -7.554], [-0.0, 4.263, -7.54], [-10.618, 8.496, -6.001], [-6.371, 4.248, -6.001], [-6.371, 8.496, -6.001], [2.124, 4.248, -6.001], [-2.124, 4.248, -6.001], [-6.371, 10.62, -4.453], [-2.124, 6.372, -4.453], [-6.371, 6.372, -4.453], [2.124, 2.124, -4.453], [-2.124, 2.124, -4.453], [-8.495, 6.372, -3.0], [0.0, 6.372, -3.0], [-4.247, 6.372, -3.0], [-8.495, 10.62, -3.0], [0.0, 2.124, -3.0], [-8.495, 8.496, -1.547], [-4.247, 4.248, -1.547], [-4.247, 8.496, -1.547], [0.0, 0.0, -1.547], [0.0, 4.248, -1.547], [-10.618, 8.496, 0.0], [-6.371, 4.248, 0.0], [-6.371, 8.496, 0.0], [2.124, 4.248, 0.0], [-2.124, 4.248, 0.0], [-6.371, 10.62, 1.548], [-2.124, 6.372, 1.548], [-6.371, 6.372, 1.548], [2.124, 2.124, 1.548], [-2.124, 2.124, 1.548], [-8.495, 6.372, 3.001], [0.0, 6.372, 3.001], [-4.247, 6.372, 3.001], [-8.495, 10.62, 3.001], [0.0, 2.124, 3.001], [-8.495, 8.496, 4.454], [-4.247, 4.248, 4.454], [-4.247, 8.496, 4.454], [0.0, 0.0, 4.454], [0.0, 4.248, 4.454], [-10.618, 8.496, 6.001], [-6.371, 4.248, 6.001], [-6.371, 8.496, 6.001], [2.124, 4.248, 6.001], [-2.124, 4.248, 6.001], [-6.368, 10.616, 7.536], [-2.099, 6.373, 7.551], [-6.375, 6.372, 7.539], [2.133, 2.123, 7.535], [-2.142, 2.123, 7.55], [0.009, 2.087, 8.961], [-4.246, 6.389, 8.967], [-8.502, 6.353, 8.996], [-8.484, 10.617, 8.992], [0.006, 6.383, 9.02], [-8.496, 8.486, 10.405], [0.014, 4.193, 10.409], [-4.237, 4.307, 10.456], [-4.236, 8.474, 10.449], [-12.717, 8.492, 10.445], [2.144, 4.208, 11.96], [-6.4, 8.422, 11.99], [-2.089, 4.224, 11.962], [-6.378, 4.277, 12.011], [-10.578, 8.477, 12.038], [-1.466, 6.357, 13.374], [-6.401, 10.54, 13.503], [-2.799, 2.092, 13.382], [-10.622, 10.633, 13.572], [-6.468, 6.341, 13.681], [-8.398, 5.943, 15.681], [-0.625, 6.649, 15.761], [-8.652, 10.405, 15.685], [-7.927, 7.581, 15.706], [-7.005, 10.901, 15.74], [-5.097, 6.868, 15.716], [-9.128, 8.769, 15.724], [0.786, 0.977, 15.706], [-5.798, 9.705, 15.735], [-5.571, 5.218, 15.729], [-2.037, 1.687, 15.694], [1.253, 2.629, 15.725], [0.565, 5.446, 15.771], [-3.453, 7.357, 15.735], [2.918, 3.11, 15.737], [0.065, 3.819, 15.749], [-1.572, 3.334, 15.711], [-4.384, 4.037, 15.766], [-2.275, 6.166, 15.697], [-2.971, 8.996, 15.743], [-2.755, 4.515, 15.734], [-6.291, 8.057, 15.767], [3.4, 4.748, 15.735], [-10.761, 8.296, 15.754], [-7.473, 9.242, 17.342], [-9.583, 7.115, 17.348], [-3.218, 2.857, 17.36], [-1.805, 7.822, 17.355], [-1.105, 4.992, 17.356], [-0.394, 2.152, 17.338], [-3.927, 5.699, 17.345], [1.739, 4.285, 17.345], [-10.302, 9.947, 17.36], [-4.633, 8.538, 17.349], [-8.176, 12.069, 17.351], [-6.762, 6.403, 17.37], [-5.827, 9.723, 18.928], [-1.584, 3.348, 18.933], [-2.288, 6.18, 18.934], [-5.122, 6.894, 18.931], [-8.66, 10.431, 18.93], [1.25, 2.64, 18.935], [0.542, 5.47, 18.936], [3.375, 4.765, 18.934], [-10.785, 8.304, 18.933], [-7.953, 7.599, 18.937], [-2.999, 9.015, 18.939], [-4.413, 4.059, 18.938], [-3.928, 5.7, 19.554], [-1.096, 4.986, 19.556], [-1.805, 7.82, 19.558], [-3.22, 2.864, 19.56], [-0.389, 2.158, 19.551], [-10.298, 9.944, 19.554], [-7.466, 9.238, 19.551], [1.735, 4.28, 19.552], [-8.174, 12.068, 19.553], [-9.59, 7.114, 19.552], [-6.76, 6.41, 19.56], [-4.635, 8.529, 19.553], [-5.125, 6.895, 21.156], [-2.294, 6.186, 21.156], [-3.002, 9.017, 21.155], [-4.416, 4.062, 21.155], [-1.584, 3.353, 21.158], [1.243, 2.647, 21.15], [-8.664, 10.434, 21.154], [0.538, 5.478, 21.154], [3.372, 4.77, 21.151], [-10.789, 8.308, 21.153], [-7.955, 7.604, 21.157], [-5.834, 9.727, 21.15], [-3.95, 5.719, 22.793], [-1.117, 5.009, 22.791], [-1.825, 7.842, 22.79], [-3.241, 2.886, 22.791], [-0.409, 2.178, 22.792], [-10.32, 9.966, 22.789], [-7.489, 9.258, 22.791], [1.715, 4.302, 22.79], [-8.196, 12.09, 22.789], [-9.612, 7.135, 22.791], [-6.781, 6.428, 22.793], [-4.658, 8.55, 22.789], [-5.596, 5.24, 22.794], [-2.765, 4.531, 22.798], [-3.473, 7.363, 22.798], [-0.64, 6.655, 22.798], [-2.056, 1.698, 22.796], [0.776, 0.991, 22.796], [-9.136, 8.78, 22.796], [0.067, 3.823, 22.8], [2.899, 3.115, 22.798], [-7.012, 10.903, 22.797], [-8.428, 5.948, 22.798], [-6.305, 8.072, 22.798], [-5.124, 6.893, 24.45], [-2.293, 6.185, 24.45], [-3.0, 9.016, 24.448], [-4.415, 4.061, 24.451], [-1.584, 3.35, 24.45], [1.248, 2.644, 24.45], [-8.664, 10.432, 24.449], [0.541, 5.476, 24.45], [3.371, 4.769, 24.451], [-10.786, 8.309, 24.449], [-7.956, 7.601, 24.452], [-5.832, 9.726, 24.449], [-3.921, 5.694, 26.042], [-1.089, 4.985, 26.042], [-1.797, 7.817, 26.042], [-3.213, 2.861, 26.042], [-0.381, 2.153, 26.043], [-10.292, 9.94, 26.041], [-7.46, 9.234, 26.042], [1.743, 4.277, 26.041], [-8.168, 12.065, 26.043], [-9.584, 7.109, 26.042], [-6.753, 6.401, 26.041], [-4.629, 8.525, 26.041], [-5.122, 6.89, 26.651], [-2.29, 6.181, 26.651], [-2.998, 9.014, 26.652], [-4.414, 4.058, 26.653], [-1.582, 3.349, 26.652], [1.25, 2.642, 26.651], [-8.661, 10.43, 26.651], [0.542, 5.473, 26.652], [3.373, 4.766, 26.651], [-10.785, 8.305, 26.651], [-7.953, 7.598, 26.652], [-5.829, 9.722, 26.65], [-3.919, 5.689, 28.245], [-1.088, 4.981, 28.244], [-1.794, 7.814, 28.242], [-3.211, 2.858, 28.244], [-0.379, 2.149, 28.244], [-10.291, 9.938, 28.243], [-7.458, 9.23, 28.242], [1.745, 4.274, 28.242], [-8.166, 12.061, 28.244], [-9.583, 7.106, 28.244], [-6.752, 6.398, 28.244], [-4.629, 8.523, 28.243], [-5.571, 5.219, 29.897], [-2.739, 4.511, 29.896], [-3.447, 7.344, 29.895], [-0.614, 6.635, 29.898], [-2.03, 1.678, 29.894], [0.801, 0.971, 29.897], [-9.11, 8.759, 29.897], [0.094, 3.803, 29.896], [2.924, 3.094, 29.897], [-6.987, 10.884, 29.896], [-8.403, 5.928, 29.897], [-6.279, 8.051, 29.894], [-5.095, 6.865, 29.902], [-2.262, 6.157, 29.902], [-2.971, 8.989, 29.904], [-4.386, 4.032, 29.902], [-1.554, 3.324, 29.904], [1.278, 2.616, 29.903], [-8.634, 10.404, 29.903], [0.57, 5.448, 29.902], [3.401, 4.74, 29.902], [-10.756, 8.281, 29.905], [-7.926, 7.573, 29.902], [-5.802, 9.696, 29.904], [-3.918, 5.688, 31.538], [-1.088, 4.98, 31.539], [-1.795, 7.812, 31.54], [-3.21, 2.856, 31.539], [-0.379, 2.147, 31.544], [-10.29, 9.936, 31.541], [-7.458, 9.226, 31.542], [1.746, 4.274, 31.537], [-8.165, 12.062, 31.54], [-9.581, 7.106, 31.545], [-6.751, 6.398, 31.537], [-4.627, 8.52, 31.539], [-5.119, 6.885, 33.138], [-2.286, 6.177, 33.137], [-2.992, 9.01, 33.136], [-4.406, 4.052, 33.141], [-1.577, 3.345, 33.142], [1.256, 2.638, 33.142], [-8.656, 10.425, 33.14], [0.551, 5.469, 33.135], [3.379, 4.762, 33.144], [-10.78, 8.302, 33.142], [-7.948, 7.593, 33.144], [-5.826, 9.717, 33.143]]}}, {"contact_face": "(0001)", "contact_strains_percent": [3.5, -4.8], "area_angstrom2": 108.3, "formula": "As24B140In53P24W57", "electron_barrier_eV": -0.29, "hole_barrier_eV": 1.04, "interface_energy_J_per_m2": 1.66, "rough_electron_barriers_at_the_semiconductors_upper_and_lower_faces_from_the_field_in_its_middle_eV": [-0.61, 0.02], "k_mesh": [4, 2, 1], "largest_force_eV_per_angstrom": 0.085, "relaxation_settled": true, "thickest_mixed_layer_angstrom": 0.0, "contact_atoms": 197, "contact_atoms_over_3.6_angstrom_from_the_semiconductors": 142, "structure_from_the_learned_potential": {"lattice_angstrom": [[4.247, 4.248, 0.0], [-12.742, 12.744, 0.0], [7.34, -4.285, 42.291]], "species": ["B", "B", "B", "B", "B", "B", "B", "B", "B", "B", "B", "B", "B", "B", "W", "W", "W", "W", "W", "W", "W", "W", "W", "W", "W", "W", "W", "W", "B", "B", "B", "B", "B", "B", "B", "B", "B", "B", "B", "B", "B", "B", "B", "B", "B", "B", "B", "B", "B", "B", "B", "B", "B", "B", "B", "B", "W", "In", "In", "In", "In", "In", "P", "P", "P", "P", "P", "P", "In", "In", "In", "In", "In", "In", "As", "As", "As", "As", "As", "As", "In", "In", "In", "In", "In", "In", "P", "P", "P", "P", "P", "P", "In", "In", "In", "In", "In", "In", "As", "As", "As", "As", "As", "As", "In", "In", "In", "In", "In", "In", "P", "P", "P", "P", "P", "P", "In", "In", "In", "In", "In", "In", "As", "As", "As", "As", "As", "As", "In", "In", "In", "In", "In", "In", "P", "P", "P", "P", "P", "P", "In", "In", "In", "In", "In", "In", "As", "As", "As", "As", "As", "As", "In", "In", "In", "In", "In", "In", "B", "B", "B", "B", "B", "B", "B", "B", "B", "B", "B", "B", "B", "B", "B", "B", "B", "B", "B", "B", "B", "B", "B", "B", "B", "B", "B", "B", "W", "W", "W", "W", "W", "W", "W", "W", "W", "W", "W", "W", "W", "W", "B", "B", "B", "B", "B", "B", "B", "B", "B", "B", "B", "B", "B", "B", "B", "B", "B", "B", "B", "B", "B", "B", "B", "B", "B", "B", "B", "B", "W", "W", "W", "W", "W", "W", "W", "W", "W", "W", "W", "W", "W", "W", "B", "B", "B", "B", "B", "B", "B", "B", "B", "B", "B", "B", "B", "B", "B", "B", "B", "B", "B", "B", "B", "B", "B", "B", "B", "B", "B", "B", "W", "W", "W", "W", "W", "W", "W", "W", "W", "W", "W", "W", "W", "W", "B", "B", "B", "B", "B", "B", "B", "B", "B", "B", "B", "B", "B", "B"], "cartesian_positions_angstrom": [[-4.121, 4.462, -15.698], [-3.818, 12.05, -15.685], [-5.025, 7.194, -15.692], [-1.079, 3.855, -15.691], [-0.168, 1.122, -15.684], [1.037, 5.98, -15.689], [-2.913, 9.313, -15.688], [-1.996, 6.584, -15.69], [1.956, 3.245, -15.679], [-7.742, 15.383, -15.669], [-9.873, 13.265, -15.667], [-5.942, 9.927, -15.67], [-8.97, 10.535, -15.657], [-6.843, 12.668, -15.657], [-6.711, 6.72, -14.13], [-2.764, 3.379, -14.124], [-3.676, 6.108, -14.125], [0.27, 2.772, -14.118], [-1.56, 8.237, -14.121], [-4.598, 8.839, -14.116], [-0.652, 5.507, -14.121], [2.387, 4.899, -14.112], [-11.554, 12.786, -14.106], [-9.434, 14.916, -14.096], [-5.494, 11.577, -14.094], [-7.621, 9.435, -14.089], [-8.534, 12.189, -14.084], [-6.405, 14.31, -14.069], [-7.211, 11.035, -12.503], [-1.018, 3.894, -12.504], [-0.12, 1.164, -12.49], [-0.236, 7.119, -12.498], [-4.189, 10.446, -12.488], [-4.069, 4.495, -12.495], [-1.458, 2.248, -12.488], [-4.965, 7.227, -12.495], [1.568, 1.65, -12.482], [-5.396, 5.578, -12.487], [-3.281, 7.718, -12.482], [-1.941, 6.638, -12.484], [-9.822, 13.336, -12.471], [0.654, 4.393, -12.474], [1.094, 6.024, -12.472], [3.689, 3.795, -12.467], [-2.375, 4.977, -12.462], [-3.739, 12.07, -12.465], [-2.852, 9.356, -12.457], [-5.878, 9.956, -12.446], [1.995, 3.312, -12.449], [-8.913, 10.575, -12.439], [-6.801, 12.678, -12.426], [-7.714, 15.46, -12.425], [-10.243, 11.71, -12.407], [-8.135, 13.795, -12.4], [-6.305, 8.306, -12.396], [-5.066, 13.158, -12.392], [-6.381, 14.348, -10.991], [-6.421, 6.559, -10.48], [-10.479, 14.9, -10.277], [-2.042, 2.754, -10.253], [-2.156, 5.907, -10.211], [-6.526, 11.265, -10.187], [-8.201, 14.765, -9.163], [-8.831, 10.572, -9.158], [-4.27, 10.703, -8.982], [0.035, 6.384, -8.946], [-4.321, 6.41, -8.943], [0.087, 2.12, -8.913], [-4.253, 12.842, -7.548], [-8.53, 12.692, -7.609], [-0.03, 8.52, -7.516], [-4.247, 8.56, -7.54], [0.038, -0.111, -7.587], [0.03, 4.254, -7.495], [-6.371, 12.744, -6.001], [-10.618, 12.744, -6.001], [-2.124, 8.496, -6.001], [-6.371, 8.496, -6.001], [2.124, 4.248, -6.001], [-2.124, 4.248, -6.001], [-6.371, 10.62, -4.453], [-10.618, 10.62, -4.453], [-2.124, 6.372, -4.453], [-2.124, 10.62, -4.453], [2.124, 2.124, -4.453], [2.124, 6.372, -4.453], [-4.247, 10.62, -3.0], [-8.495, 10.62, -3.0], [0.0, 6.372, -3.0], [-4.247, 6.372, -3.0], [-8.495, 14.868, -3.0], [0.0, 2.124, -3.0], [-4.247, 12.744, -1.547], [-8.495, 12.744, -1.547], [0.0, 8.496, -1.547], [-4.247, 8.496, -1.547], [0.0, 0.0, -1.547], [0.0, 4.248, -1.547], [-6.371, 12.744, 0.0], [-10.618, 12.744, 0.0], [-2.124, 8.496, 0.0], [-6.371, 8.496, 0.0], [2.124, 4.248, 0.0], [-2.124, 4.248, 0.0], [-6.371, 10.62, 1.548], [-10.618, 10.62, 1.548], [-2.124, 6.372, 1.548], [-2.124, 10.62, 1.548], [2.124, 2.124, 1.548], [2.124, 6.372, 1.548], [-4.247, 10.62, 3.001], [-8.495, 10.62, 3.001], [0.0, 6.372, 3.001], [-4.247, 6.372, 3.001], [-8.495, 14.868, 3.001], [0.0, 2.124, 3.001], [-4.247, 12.744, 4.454], [-8.495, 12.744, 4.454], [0.0, 8.496, 4.454], [-4.247, 8.496, 4.454], [0.0, 0.0, 4.454], [0.0, 4.248, 4.454], [-6.371, 12.744, 6.001], [-10.618, 12.744, 6.001], [-2.124, 8.496, 6.001], [-6.371, 8.496, 6.001], [2.124, 4.248, 6.001], [-2.124, 4.248, 6.001], [-6.378, 10.618, 7.534], [-10.603, 10.622, 7.539], [-2.124, 6.375, 7.535], [-2.124, 10.621, 7.541], [2.116, 2.124, 7.54], [2.104, 6.372, 7.539], [-8.484, 14.849, 8.994], [-4.259, 10.613, 8.997], [-4.238, 6.372, 9.003], [-0.019, 2.133, 9.004], [-8.484, 10.619, 9.026], [-0.012, 6.366, 9.024], [-8.501, 16.981, 10.4], [-4.25, 12.727, 10.438], [-4.239, 8.496, 10.441], [-4.247, 4.253, 10.442], [-0.048, 4.244, 10.465], [-8.449, 12.751, 10.463], [-10.619, 12.72, 11.966], [2.115, 4.24, 11.98], [-6.376, 8.354, 11.997], [-2.11, 8.627, 12.006], [-2.165, 4.273, 12.092], [-6.329, 12.708, 12.087], [2.085, 2.104, 13.488], [-6.399, 10.468, 13.493], [-2.14, 6.51, 13.504], [2.108, 6.349, 13.57], [-10.533, 10.63, 13.574], [-6.344, 6.376, 13.807], [-3.8, 10.117, 15.69], [-4.62, 6.889, 15.7], [-1.063, 1.927, 15.703], [-2.927, 7.379, 15.709], [-5.493, 9.632, 15.717], [-8.553, 10.22, 15.712], [-5.031, 5.246, 15.722], [-10.789, 14.044, 15.719], [-6.853, 10.733, 15.724], [0.136, 6.791, 15.725], [-7.35, 15.086, 15.724], [-9.867, 11.336, 15.728], [-3.383, 11.758, 15.734], [2.376, 2.965, 15.734], [-4.729, 12.84, 15.737], [-1.564, 6.28, 15.74], [1.451, 5.677, 15.742], [0.256, 0.823, 15.739], [-3.686, 4.167, 15.744], [-7.752, 13.439, 15.743], [-8.67, 16.193, 15.741], [-5.94, 7.998, 15.754], [-0.661, 3.569, 15.752], [-2.478, 9.01, 15.756], [-9.438, 12.967, 15.762], [1.025, 4.041, 15.767], [-2.0, 4.636, 15.78], [-6.414, 12.372, 15.778], [-3.313, 5.772, 17.381], [-9.074, 14.573, 17.376], [-4.214, 8.501, 17.383], [-7.242, 9.109, 17.381], [-5.121, 11.235, 17.381], [0.64, 2.43, 17.38], [2.763, 4.569, 17.38], [-1.186, 7.901, 17.385], [-11.186, 12.444, 17.38], [-0.275, 5.168, 17.387], [-8.154, 11.834, 17.386], [-6.036, 13.969, 17.389], [-2.39, 3.039, 17.393], [-6.342, 6.377, 17.408], [-1.629, 6.246, 18.947], [2.319, 2.911, 18.942], [-5.564, 9.584, 18.946], [-4.658, 6.856, 18.951], [-7.39, 15.047, 18.945], [-8.597, 10.189, 18.949], [1.408, 5.639, 18.953], [0.198, 0.784, 18.949], [-9.51, 12.922, 18.948], [-2.539, 8.973, 18.957], [-6.477, 12.312, 18.952], [-0.712, 3.517, 18.954], [-3.446, 11.71, 18.955], [-3.752, 4.122, 18.957], [-4.222, 8.495, 19.603], [-5.132, 11.225, 19.603], [-0.28, 5.159, 19.605], [-1.19, 7.886, 19.606], [-6.347, 6.372, 19.611], [-7.253, 9.102, 19.602], [-8.165, 11.832, 19.602], [-9.079, 14.565, 19.598], [2.755, 4.551, 19.6], [-2.404, 3.036, 19.608], [-3.314, 5.765, 19.603], [-6.042, 13.957, 19.603], [-11.2, 12.44, 19.6], [0.631, 2.429, 19.6], [-4.654, 6.856, 21.177], [-5.564, 9.585, 21.172], [-0.712, 3.521, 21.174], [-1.623, 6.25, 21.174], [-2.532, 8.978, 21.177], [-3.442, 11.71, 21.175], [-8.597, 10.193, 21.171], [-9.509, 12.925, 21.167], [2.322, 2.913, 21.168], [1.411, 5.644, 21.174], [-3.747, 4.126, 21.176], [-6.475, 12.316, 21.171], [-7.387, 15.049, 21.169], [0.198, 0.789, 21.168], [-4.261, 8.462, 22.786], [-5.171, 11.191, 22.781], [-0.323, 5.128, 22.787], [-1.23, 7.856, 22.79], [-2.138, 10.586, 22.786], [-7.295, 9.068, 22.782], [-8.207, 11.799, 22.777], [-9.12, 14.532, 22.774], [2.71, 4.521, 22.78], [-2.447, 3.004, 22.787], [-3.354, 5.733, 22.788], [-6.083, 13.924, 22.776], [-11.244, 12.408, 22.775], [0.587, 2.397, 22.779], [-2.938, 7.364, 22.788], [-3.848, 10.093, 22.785], [1.0, 4.029, 22.783], [0.092, 6.759, 22.788], [-5.063, 5.24, 22.788], [-5.971, 7.969, 22.784], [-6.882, 10.699, 22.78], [-7.796, 13.432, 22.776], [-8.708, 16.164, 22.776], [-1.124, 1.905, 22.782], [-2.032, 4.636, 22.788], [-4.759, 12.824, 22.78], [-9.919, 11.308, 22.775], [-10.832, 14.04, 22.776], [-4.653, 6.856, 24.401], [-5.566, 9.586, 24.392], [-0.721, 3.523, 24.394], [-1.627, 6.253, 24.407], [-2.53, 8.981, 24.401], [-3.441, 11.71, 24.393], [-8.603, 10.193, 24.384], [-9.517, 12.925, 24.381], [2.315, 2.914, 24.383], [1.402, 5.646, 24.398], [-3.75, 4.13, 24.405], [-6.477, 12.317, 24.384], [-7.392, 15.049, 24.381], [0.189, 0.789, 24.384], [-4.222, 8.494, 25.966], [-5.134, 11.225, 25.957], [-0.29, 5.162, 25.975], [-1.19, 7.893, 25.98], [-6.342, 6.37, 25.968], [-7.26, 9.101, 25.96], [-8.173, 11.834, 25.949], [-9.084, 14.564, 25.947], [2.745, 4.553, 25.958], [-2.413, 3.04, 25.97], [-3.313, 5.769, 25.964], [-6.05, 13.958, 25.951], [-11.211, 12.439, 25.95], [0.621, 2.427, 25.951]]}, "structure_relaxed_in_r2scan": {"lattice_angstrom": [[4.247, 4.248, 0.0], [-12.742, 12.744, 0.0], [7.33, -4.332, 42.324]], "species": ["B", "B", "B", "B", "B", "B", "B", "B", "B", "B", "B", "B", "B", "B", "W", "W", "W", "W", "W", "W", "W", "W", "W", "W", "W", "W", "W", "W", "B", "B", "B", "B", "B", "B", "B", "B", "B", "B", "B", "B", "B", "B", "B", "B", "B", "B", "B", "B", "B", "B", "B", "B", "B", "B", "B", "B", "W", "In", "In", "In", "In", "In", "P", "P", "P", "P", "P", "P", "In", "In", "In", "In", "In", "In", "As", "As", "As", "As", "As", "As", "In", "In", "In", "In", "In", "In", "P", "P", "P", "P", "P", "P", "In", "In", "In", "In", "In", "In", "As", "As", "As", "As", "As", "As", "In", "In", "In", "In", "In", "In", "P", "P", "P", "P", "P", "P", "In", "In", "In", "In", "In", "In", "As", "As", "As", "As", "As", "As", "In", "In", "In", "In", "In", "In", "P", "P", "P", "P", "P", "P", "In", "In", "In", "In", "In", "In", "As", "As", "As", "As", "As", "As", "In", "In", "In", "In", "In", "In", "B", "B", "B", "B", "B", "B", "B", "B", "B", "B", "B", "B", "B", "B", "B", "B", "B", "B", "B", "B", "B", "B", "B", "B", "B", "B", "B", "B", "W", "W", "W", "W", "W", "W", "W", "W", "W", "W", "W", "W", "W", "W", "B", "B", "B", "B", "B", "B", "B", "B", "B", "B", "B", "B", "B", "B", "B", "B", "B", "B", "B", "B", "B", "B", "B", "B", "B", "B", "B", "B", "W", "W", "W", "W", "W", "W", "W", "W", "W", "W", "W", "W", "W", "W", "B", "B", "B", "B", "B", "B", "B", "B", "B", "B", "B", "B", "B", "B", "B", "B", "B", "B", "B", "B", "B", "B", "B", "B", "B", "B", "B", "B", "W", "W", "W", "W", "W", "W", "W", "W", "W", "W", "W", "W", "W", "W", "B", "B", "B", "B", "B", "B", "B", "B", "B", "B", "B", "B", "B", "B"], "cartesian_positions_angstrom": [[-4.095, 4.513, -15.71], [-3.792, 12.1, -15.696], [-5.006, 7.244, -15.706], [-1.059, 3.905, -15.71], [-0.156, 1.169, -15.705], [1.061, 6.03, -15.709], [-2.884, 9.369, -15.699], [-1.972, 6.633, -15.705], [1.971, 3.294, -15.701], [-7.733, 15.431, -15.68], [-9.864, 13.311, -15.68], [-5.92, 9.977, -15.689], [-8.951, 10.582, -15.675], [-6.822, 12.713, -15.667], [-6.696, 6.769, -14.143], [-2.747, 3.427, -14.141], [-3.661, 6.16, -14.131], [0.27, 2.825, -14.129], [-1.541, 8.28, -14.13], [-4.576, 8.881, -14.125], [-0.63, 5.556, -14.136], [2.395, 4.942, -14.118], [-11.54, 12.829, -14.114], [-9.444, 14.95, -14.101], [-5.48, 11.629, -14.096], [-7.596, 9.487, -14.093], [-8.538, 12.245, -14.087], [-6.396, 14.355, -14.093], [-7.182, 11.11, -12.554], [-1.007, 3.946, -12.574], [-0.126, 1.211, -12.53], [-0.221, 7.177, -12.532], [-4.147, 10.505, -12.551], [-4.05, 4.539, -12.553], [-1.44, 2.315, -12.509], [-4.956, 7.274, -12.533], [1.568, 1.711, -12.535], [-5.369, 5.637, -12.529], [-3.251, 7.77, -12.533], [-1.928, 6.681, -12.49], [-9.828, 13.384, -12.49], [0.676, 4.453, -12.521], [1.106, 6.083, -12.501], [3.684, 3.854, -12.514], [-2.346, 5.042, -12.551], [-3.715, 12.12, -12.494], [-2.826, 9.397, -12.499], [-5.85, 9.998, -12.496], [1.992, 3.36, -12.471], [-8.889, 10.628, -12.484], [-6.777, 12.739, -12.4], [-7.716, 15.51, -12.455], [-10.226, 11.764, -12.439], [-8.134, 13.853, -12.42], [-6.277, 8.362, -12.451], [-5.041, 13.225, -12.403], [-6.373, 14.438, -11.065], [-6.419, 6.444, -10.447], [-10.518, 14.872, -10.307], [-2.117, 2.746, -10.189], [-2.151, 5.684, -10.19], [-6.481, 10.698, -10.271], [-8.217, 14.754, -9.194], [-8.797, 10.557, -9.175], [-4.286, 10.666, -8.931], [-0.017, 6.295, -8.91], [-4.315, 6.37, -8.95], [0.065, 2.056, -8.932], [-4.265, 12.824, -7.538], [-8.519, 12.691, -7.628], [-0.028, 8.457, -7.535], [-4.242, 8.495, -7.528], [0.034, -0.146, -7.594], [0.019, 4.178, -7.503], [-6.371, 12.744, -6.001], [-10.618, 12.744, -6.001], [-2.124, 8.496, -6.001], [-6.371, 8.496, -6.001], [2.124, 4.248, -6.001], [-2.124, 4.248, -6.001], [-6.371, 10.62, -4.453], [-10.618, 10.62, -4.453], [-2.124, 6.372, -4.453], [-2.124, 10.62, -4.453], [2.124, 2.124, -4.453], [2.124, 6.372, -4.453], [-4.247, 10.62, -3.0], [-8.495, 10.62, -3.0], [0.0, 6.372, -3.0], [-4.247, 6.372, -3.0], [-8.495, 14.868, -3.0], [0.0, 2.124, -3.0], [-4.247, 12.744, -1.547], [-8.495, 12.744, -1.547], [0.0, 8.496, -1.547], [-4.247, 8.496, -1.547], [0.0, 0.0, -1.547], [0.0, 4.248, -1.547], [-6.371, 12.744, 0.0], [-10.618, 12.744, 0.0], [-2.124, 8.496, 0.0], [-6.371, 8.496, 0.0], [2.124, 4.248, 0.0], [-2.124, 4.248, 0.0], [-6.371, 10.62, 1.548], [-10.618, 10.62, 1.548], [-2.124, 6.372, 1.548], [-2.124, 10.62, 1.548], [2.124, 2.124, 1.548], [2.124, 6.372, 1.548], [-4.247, 10.62, 3.001], [-8.495, 10.62, 3.001], [0.0, 6.372, 3.001], [-4.247, 6.372, 3.001], [-8.495, 14.868, 3.001], [0.0, 2.124, 3.001], [-4.247, 12.744, 4.454], [-8.495, 12.744, 4.454], [0.0, 8.496, 4.454], [-4.247, 8.496, 4.454], [0.0, 0.0, 4.454], [0.0, 4.248, 4.454], [-6.371, 12.744, 6.001], [-10.618, 12.744, 6.001], [-2.124, 8.496, 6.001], [-6.371, 8.496, 6.001], [2.124, 4.248, 6.001], [-2.124, 4.248, 6.001], [-6.372, 10.618, 7.538], [-10.607, 10.621, 7.543], [-2.12, 6.374, 7.537], [-2.122, 10.62, 7.54], [2.122, 2.124, 7.546], [2.117, 6.371, 7.543], [-8.485, 14.858, 8.999], [-4.252, 10.613, 8.991], [-4.24, 6.377, 8.992], [-0.008, 2.13, 9.006], [-8.485, 10.621, 9.011], [-0.006, 6.372, 9.008], [-8.492, 16.985, 10.426], [-4.244, 12.732, 10.432], [-4.245, 8.495, 10.44], [-4.251, 4.259, 10.433], [-0.031, 4.25, 10.456], [-8.457, 12.746, 10.459], [-10.608, 12.726, 11.99], [2.117, 4.264, 11.99], [-6.376, 8.4, 11.994], [-2.115, 8.597, 11.999], [-2.159, 4.284, 12.06], [-6.328, 12.71, 12.063], [2.078, 2.121, 13.534], [-6.354, 10.502, 13.539], [-2.093, 6.49, 13.539], [2.095, 6.386, 13.597], [-10.545, 10.609, 13.601], [-6.35, 6.381, 13.791], [-3.809, 10.125, 15.721], [-4.613, 6.894, 15.718], [-1.06, 1.935, 15.739], [-2.913, 7.392, 15.756], [-5.51, 9.632, 15.742], [-8.56, 10.23, 15.707], [-5.028, 5.262, 15.74], [-10.791, 14.055, 15.765], [-6.857, 10.741, 15.776], [0.14, 6.795, 15.726], [-7.357, 15.088, 15.741], [-9.868, 11.345, 15.764], [-3.391, 11.755, 15.741], [2.37, 2.966, 15.762], [-4.734, 12.854, 15.758], [-1.566, 6.283, 15.772], [1.45, 5.681, 15.766], [0.255, 0.827, 15.745], [-3.689, 4.165, 15.764], [-7.76, 13.453, 15.752], [-8.671, 16.199, 15.76], [-5.94, 7.998, 15.784], [-0.66, 3.566, 15.752], [-2.481, 9.025, 15.778], [-9.449, 12.971, 15.778], [1.028, 4.05, 15.788], [-1.996, 4.647, 15.793], [-6.425, 12.374, 15.781], [-3.323, 5.77, 17.363], [-9.077, 14.568, 17.367], [-4.224, 8.505, 17.361], [-7.263, 9.106, 17.358], [-5.126, 11.232, 17.362], [0.632, 2.432, 17.369], [2.761, 4.567, 17.361], [-1.182, 7.901, 17.365], [-11.198, 12.442, 17.358], [-0.28, 5.164, 17.37], [-8.168, 11.841, 17.367], [-6.044, 13.968, 17.376], [-2.399, 3.036, 17.379], [-6.341, 6.376, 17.395], [-1.621, 6.248, 18.941], [2.323, 2.912, 18.936], [-5.562, 9.586, 18.932], [-4.652, 6.857, 18.941], [-7.387, 15.047, 18.94], [-8.596, 10.193, 18.936], [1.414, 5.643, 18.944], [0.201, 0.788, 18.939], [-9.506, 12.924, 18.936], [-2.53, 8.978, 18.945], [-6.475, 12.314, 18.94], [-0.71, 3.519, 18.942], [-3.442, 11.709, 18.943], [-3.744, 4.125, 18.948], [-4.22, 8.498, 19.565], [-5.132, 11.229, 19.561], [-0.28, 5.161, 19.566], [-1.188, 7.891, 19.568], [-6.346, 6.376, 19.577], [-7.252, 9.105, 19.56], [-8.164, 11.837, 19.563], [-9.08, 14.569, 19.56], [2.757, 4.555, 19.562], [-2.403, 3.04, 19.572], [-3.312, 5.771, 19.565], [-6.043, 13.96, 19.563], [-11.2, 12.444, 19.564], [0.633, 2.436, 19.565], [-4.659, 6.85, 21.165], [-5.568, 9.573, 21.151], [-0.722, 3.514, 21.167], [-1.626, 6.243, 21.166], [-2.544, 8.971, 21.166], [-3.445, 11.701, 21.158], [-8.607, 10.186, 21.158], [-9.515, 12.917, 21.154], [2.315, 2.908, 21.158], [1.406, 5.637, 21.16], [-3.75, 4.116, 21.163], [-6.481, 12.309, 21.158], [-7.391, 15.042, 21.16], [0.19, 0.781, 21.154], [-4.263, 8.454, 22.792], [-5.172, 11.183, 22.784], [-0.321, 5.12, 22.792], [-1.234, 7.85, 22.79], [-2.138, 10.576, 22.794], [-7.297, 9.058, 22.78], [-8.206, 11.791, 22.778], [-9.118, 14.523, 22.78], [2.711, 4.514, 22.783], [-2.447, 2.995, 22.796], [-3.354, 5.722, 22.79], [-6.083, 13.915, 22.78], [-11.244, 12.402, 22.776], [0.589, 2.388, 22.786], [-2.945, 7.355, 22.795], [-3.855, 10.083, 22.792], [0.996, 4.02, 22.788], [0.086, 6.752, 22.8], [-5.069, 5.231, 22.794], [-5.978, 7.958, 22.795], [-6.89, 10.69, 22.778], [-7.8, 13.423, 22.782], [-8.713, 16.156, 22.778], [-1.129, 1.899, 22.79], [-2.036, 4.625, 22.798], [-4.765, 12.815, 22.779], [-9.926, 11.301, 22.78], [-10.837, 14.034, 22.786], [-4.658, 6.847, 24.422], [-5.572, 9.579, 24.407], [-0.716, 3.514, 24.422], [-1.624, 6.248, 24.422], [-2.53, 8.968, 24.424], [-3.443, 11.704, 24.408], [-8.602, 10.185, 24.4], [-9.512, 12.916, 24.397], [2.321, 2.91, 24.405], [1.407, 5.636, 24.42], [-3.751, 4.121, 24.425], [-6.476, 12.31, 24.402], [-7.394, 15.045, 24.4], [0.19, 0.78, 24.404], [-4.22, 8.495, 26.013], [-5.13, 11.227, 26.003], [-0.28, 5.166, 26.024], [-1.189, 7.895, 26.022], [-6.344, 6.371, 26.017], [-7.255, 9.102, 26.005], [-8.165, 11.836, 25.989], [-9.074, 14.57, 25.997], [2.755, 4.557, 26.008], [-2.404, 3.042, 26.022], [-3.313, 5.771, 26.02], [-6.042, 13.961, 25.995], [-11.203, 12.445, 25.996], [0.629, 2.433, 25.997]]}}], "notes_on_the_results": {"notes": ["the chemical potentials given are in the middle of the range that the two crystals allow; the search could add or remove atoms at those, as if from a reservoir, and the interface energy includes what that gained; had the two crystals been their only source, with pure elements left over, the same cells would give about 2.3 J/m², or less if those elements reacted in turn", "at electron barriers under 0.10 eV the Fermi level is inside r²SCAN's own conduction band, whose electrons may hold the barrier up"]}, "run_times": ["structure search with the learned potential PET-MAD, 3 runs (298 to 414 atoms): 1,254 to 2,846 s each on 16 vCPUs (AMD EPYC, Intel Xeon).", "r²SCAN relaxation in our DFT code, 2 runs (298 to 335 atoms): 331 to 551 s each on 60 vCPUs (AMD EPYC).", "r²SCAN single point in our DFT code (335 atoms): 1,277 s on 60 vCPUs (AMD EPYC).", "r²SCAN single point in our DFT code (298 atoms): 195 s on 60 vCPUs (AMD EPYC)."]}